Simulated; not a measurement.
{"formula": "SnTeSe", "space_group": "Pmn2_1", "property": "Mössbauer parameters", "of": {"nucleus": "119Sn"}, "method": {"name": "r²SCAN+rVV10", "program": "dft", "known_error": "In our tests its isomer shifts missed 27 measured ones by 0.12 mm/s on average, and its splittings were typically a quarter off, and too large for tin(II)."}, "notes": ["The parameters are for atoms at rest. Velocities are for the γ ray of 23.87 keV. The splitting has the sign of eQVzz, for the excited level's tabulated quadrupole moment Q of −132 mb (Stone, IAEA, INDC(NDS)-0833, 2021). A site's number counts its element's sites in the structure's order.", "The isomer shift is against CaSnO₃ or SnO₂, from the density at the nucleus by a straight line that is fitted to the measured shifts of 27 sites. How well it ranks similar crystals hasn't been tested.", "Spin–orbit coupling is left out, which can move the gradients at and beside Sn and Te. In our tests it moved some heavy elements' by next to nothing, and Bi's in Bi₂Se₃ by over half."], "caution": "The crystal's structure or ground state is in some doubt; see the notes after the results.", "structure": {"cell": {"a": 3.98, "b": 6.875, "c": 12.915}, "sites": [["Sn", "2a", 0, 0.0949, 0], ["Sn", "2a", 0, 0.4053, 0.4925], ["Te", "2a", 0, 0.4352, 0.134], ["Te", "2a", 0, 0.7685, 0.8554], ["Se", "2a", 0, 0.0794, 0.6157], ["Se", "2a", 0, 0.7416, 0.3788]], "relaxed_in": "r²SCAN+rVV10", "starting_structure": "a calculated one from the Open Quantum Materials Database"}, "values": {"sites": {"Sn1": {"isomer_shift_mm_per_s": 1.58, "quadrupole_splitting_mm_per_s": 0.33, "Vzz_1e21_V_per_m2": -3.98, "asymmetry": 0.25, "Vzz_axis": "towards a neighbouring Te"}, "Sn2": {"isomer_shift_mm_per_s": 1.65, "quadrupole_splitting_mm_per_s": -0.19, "Vzz_1e21_V_per_m2": 2.26, "asymmetry": 0.05, "Vzz_axis": "towards a neighbouring Se"}}, "mean_isomer_shift_mm_per_s": 1.61}, "ground_state": {"method": "r²SCAN+rVV10", "program": "dft", "energy_above_hull_meV_per_atom": 45, "magnetic_order": "none"}, "notes_on_the_results": {"notes": ["By Löwdin's projections, Sn1's valence shell holds 1.34 s and 2.14 p electrons, of which the p orbital along the axis of Vzz holds 0.76 electrons, and the two across it 0.69 each on average; Sn2's valence shell holds 1.36 s and 2.24 p electrons, of which the p orbital along the axis of Vzz holds 0.70 electrons, and the two across it 0.77 each on average. These counts move charge from anions to cations, so they compare only between sites with like neighbours, and to about 0.03 electron. In our tests an imbalance of under 0.2 electron followed the gradient poorly. In a few test crystals an s electron was worth about +3.6 mm/s of shift, and a p electron −0.4.", "The remaining notes are on the crystal's structure and ground state.", "The crystal's relaxation moved far from the starting structure."]}, "run_times": {"this_property": ["r²SCAN+rVV10 single point with electric field gradients, 2 runs (12 atoms): 45 s (270 k-points) and 56 s (520 k-points) on 16 vCPUs (Intel Xeon).", "r²SCAN+rVV10 single point (12 atoms, 270 k-points): 50 s on 16 vCPUs (Intel Xeon).", "Together these used 40 vCPU-minutes."]}}